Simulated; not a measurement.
{"formula": "CsAg(NO3)2", "space_group": "C2/m", "property": "elastic stiffness", "method": {"name": "r²SCAN, from the stresses under strains of about 1% with the atoms relaxed, at 0 K", "program": "dft", "known_error": "In our tests of r²SCAN on semiconductors and insulators without moments, the bulk modulus was typically 6% from the measured one (167 crystals), and the shear modulus 4%, mostly too high (57)."}, "notes": ["The constants are the independent ones, in Voigt's notation, with x along a and y in the plane of a and b.", "The first three moduli are a polycrystal's, as Hill's means of Reuss's and Voigt's bounds, and they give the sound speeds and the Debye temperature. The hydrostatic bulk modulus is a single crystal's, in the limit of zero pressure. The minimum conductivity is Cahill's estimate of what vibrations alone would carry in the same solid fully disordered, at high temperature, and isn't the crystal's.", "An elastically stable crystal can still have unstable vibrations.", "The remaining notes are on the crystal's structure and ground state.", "r²SCAN puts Cu's and Ag's filled d levels too high, so such a compound's gap is typically 0.8 to 1.5 eV too narrow, and can close."], "caution": "Some of these results are doubtful; see the notes after them.", "structure": {"cell": {"a": 20.633, "b": 5.572, "c": 5.496, "beta": 96.13}, "sites": [["Cs", "4i", 0.0905, 0, 0.286], ["Ag", "4i", 0.3213, 0, 0.1796], ["N", "4i", 0.2597, 0, 0.6617], ["N", "4i", 0.4611, 0, 0.2344], ["O", "4i", 0.2186, 0, 0.8127], ["O", "4i", 0.2408, 0, 0.436], ["O", "4i", 0.3196, 0, 0.7322], ["O", "4i", 0.4786, 0, 0.7414], ["O", "8j", 0.0702, 0.3051, 0.7781]], "relaxed_in": "r²SCAN", "starting_structure": "a calculated one from the Materials Project"}, "values": {"bulk_modulus_GPa": 21.9, "shear_modulus_GPa": 6.6, "young_modulus_GPa": 17.9, "poisson_ratio": 0.36, "elastically_stable": true, "elastic_constants_GPa": {"C11": 38.3, "C12": 15.4, "C13": 15.5, "C22": 38.0, "C23": 11.9, "C33": 46.3, "C44": 7.3, "C55": 2.4, "C66": 5.0, "C15": 4.0, "C25": 1.1, "C35": 1.8, "C46": -0.9}, "density_g_per_cm3": 3.86, "hydrostatic_bulk_modulus_GPa": 20.7, "bulk_modulus_bounds_GPa": [20.7, 23.1], "shear_modulus_bounds_GPa": [4.9, 8.3], "universal_anisotropy_index": 3.6, "bulk_over_shear_modulus": 3.34, "young_moduli_along_x_y_z_GPa": [25.0, 30.9, 39.0], "linear_compressibilities_along_x_y_z_per_TPa": [19.8, 15.7, 12.9], "longitudinal_sound_speed_km_per_s": 2.82, "transverse_sound_speed_km_per_s": 1.3, "mean_sound_speed_km_per_s": 1.47, "debye_temperature_K": 175, "minimum_lattice_thermal_conductivity_W_per_m_K": 0.48}, "ground_state": {"method": "r²SCAN", "program": "dft", "energy_above_hull_meV_per_atom": 0, "magnetic_order": "none"}, "notes_on_the_results": {"notes": ["The crystal is so anisotropic that its polycrystal's shear modulus, and what follows from that, is only a rough guide."]}, "run_times": {"this_property": ["r²SCAN relaxation in a fixed cell for the elastic constants, 9 runs (20 atoms, 64 k-points): from 8 s (1 step) to 28 s (5 steps) on 16 vCPUs (AMD EPYC), summing to 3.2 min."]}}